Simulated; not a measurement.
{"property": "energy of a planar fault", "host": "Pt", "host_structure": "fcc", "fault": "coherent twin boundary on (1 1 1)", "condition": "−2% of biaxial strain", "series": ["The coherent twin boundary on (1 1 1) in fcc Pt, by biaxial strain"], "definition": "The energy is the excess over the perfect crystal, for each unit of the fault's area. The strain lies in the fault's plane, and the crystal is free along the normal.", "method": "r²SCAN, with plane waves and PAW, in a periodic cell of 14 atoms with no vacuum, and two boundaries in its 33 Å. The stacking defines the structure, so none was searched for. The atoms and the cell relaxed along the normal, keeping the threefold symmetry. The plane waves faded out smoothly about a cutoff of 570 eV, with Gaussian smearing of 0.2 eV, and energies are taken to zero width. It was relaxed on 22×22×2 k-points, and its energy is on 41×41×4. The DFT code's search for lower electronic states ran on each final structure, on the coarser mesh, and included magnetic ones. PBEsol, RPBE and LDA repeated it as single points on r²SCAN's structures, at 330, 330 and 330 eV. The structures were scaled by 0.994 for PBEsol, 1.013 for RPBE and 0.988 for LDA, which brings the pure host to that functional's own volume. There is no spin–orbit coupling, and no vibration or temperature. Neighbours are listed out to 3.40 Å, or to 1.22 times the nearest one's distance if that is more.", "known_errors": "Against measured intrinsic faults in eight fcc metals, three of them from compilations, the median error was 7% (11 mJ/m²) in r²SCAN, 9% in PBEsol and 21% in RPBE. Other stackings weren't checked, nor any hcp metal but Co. Cells half as long again moved 14 faults' energies by 1.2 mJ/m² (0.5%) on average, and at most by 9 (2.5%). A metal's expansion is an estimate, corrected by the finer mesh's stress and a guessed stiffness, and can differ by 0.05 Å from its relaxed structure's. The effect of strain or of carriers hasn't been checked against measurements.", "fault_energy_mJ_per_m2": {"r2SCAN": 116, "PBEsol": 114, "RPBE": 99.7, "LDA": 118}, "agreement": "The methods agree on the sign. They span 18.3, or 16% of their mean size.", "at_the_fault_r2SCAN": {"energy_for_each_cell_of_the_plane_meV": 47.0, "area_of_that_cell_ang2": 6.46, "on_the_coarser_mesh_mJ_per_m2": 121, "expansion_along_the_normal_ang": 0.04, "layers_by_cubic_or_hexagonal_stacking": "ccchcccccchccc", "nearest_inequivalent_atoms": [{"element": "Pt", "height_ang": -4.69, "stacking": "cubic", "neighbours_ang": "6 Pt at 2.731, 6 Pt at 2.816", "bader_charge_e": 0.0}, {"element": "Pt", "height_ang": -2.36, "stacking": "cubic", "neighbours_ang": "6 Pt at 2.731, 3 Pt at 2.815, 3 Pt at 2.836", "bader_charge_e": 0.0}, {"element": "Pt", "height_ang": 0.0, "stacking": "hexagonal", "neighbours_ang": "6 Pt at 2.731, 6 Pt at 2.836", "bader_charge_e": -0.01}]}, "perfect_crystal_r2SCAN": {"space_group": "Fm-3m (225)", "unstrained_cell_to_which_the_indices_refer": {"a_ang": 3.942, "b_ang": 3.942, "c_ang": 3.942, "alpha": 90.0, "beta": 90.0, "gamma": 90.0}, "bulk_modulus_at_fixed_shape_and_sites_GPa": 271, "stress_xx_yy_zz_GPa_tension_positive": [-7.2, -7.2, 0.0], "atoms": [{"element": "Pt", "neighbours_ang": "6 Pt at 2.731, 6 Pt at 2.818", "bader_charge_e": 0.0}]}, "structure_r2SCAN": {"space_group": "P6_3/mmc (194)", "cell_ang": [[2.731, 0.0, 0.0], [1.366, 2.365, 0.0], [0.0, 0.0, 32.767]], "atoms_ang": ["Pt 0.000 0.000 -0.038", "Pt 2.731 1.577 2.296", "Pt 1.366 0.788 4.628", "Pt 0.000 0.000 6.986", "Pt 1.366 0.788 9.343", "Pt 2.731 1.577 11.676", "Pt 0.000 0.000 14.010", "Pt 1.366 0.788 16.345", "Pt 2.731 1.577 18.680", "Pt 0.000 0.000 21.012", "Pt 1.366 0.788 23.369", "Pt 0.000 0.000 25.727", "Pt 2.731 1.577 28.059", "Pt 1.366 0.788 30.393"]}, "run_times": ["r²SCAN relaxation of the perfect crystal, in the DFT code (1 atoms): 16 s on 8 vCPUs (AMD EPYC).", "r²SCAN relaxation of a fault, with single points of it and of the perfect crystal, in the DFT code, in which at least one calculation stopped for want of memory (14 atoms): 2,729 s on 16 vCPUs (Intel Xeon).", "PBEsol search for the perfect crystal's volume, in the DFT code (1 atoms): 5 s on 8 vCPUs (AMD EPYC).", "PBEsol single points on r²SCAN's structures, in the DFT code (14 atoms): 254 s on 16 vCPUs (AMD EPYC 9755).", "RPBE search for the perfect crystal's volume, in the DFT code (1 atoms): 5 s on 8 vCPUs (AMD EPYC).", "RPBE single points on r²SCAN's structures, in the DFT code (14 atoms): 266 s on 16 vCPUs (Intel Xeon).", "LDA search for the perfect crystal's volume, in the DFT code (1 atoms): 4 s on 8 vCPUs (AMD EPYC).", "LDA single points on r²SCAN's structures, in the DFT code (14 atoms): 217 s on 16 vCPUs (Intel Xeon 6975P-C)."]}